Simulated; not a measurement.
{"property": "XPS core-level shifts at a defect", "host": "zircon, ZrSiO₄", "formula": "ZrSiO4", "space_group": "I4_1/amd", "defect": "Al on a site of Si next to an interstitial H", "symbol": "Al_Si–H_i(0)", "charge": 0, "series": ["Core-level shifts of Al in zircon, ZrSiO₄", "Core-level shifts of the host's atoms around a guest on a site of Si next to an interstitial H in zircon, ZrSiO₄"], "method": "Every value is calculated by DFT, and not measured, in the plane-wave PAW program VASP 6.6.1. The cell has 180 sites, on a lattice from r²SCAN in our DFT code, with one mean-value k-point, a cutoff of 410 eV and the PAW files Al_GW, H, O, Si_GW and Zr_sv. The start is the lowest state of this charge in an earlier search of many sites, shapes and spins, in r²SCAN and HSE06. Its relaxation is in the meta-GGA r²SCAN, as a closed shell. That state's bonds, charges and core levels are used to choose at most three atoms, within 5.5 Å of the defect. On that structure, r²SCAN, the screened hybrid HSE06 and the GGA PBEsol give each one's binding energy as the difference of two total energies (ΔSCF), without and with a whole core hole. Its electron leaves the cell, the valence electrons relax, and the atoms and the other core electrons are held. The hole has no spin, and there is no spin–orbit coupling. Such an energy holds a constant of the PAW file, so only its shift is given, from a reference in the same supercell. Our own code aligns each cell with the perfect one by its far atoms' core levels, and takes out the potential of a charged defect's images, as Kumagai and Oba's point charges (Phys. Rev. B 89, 195205) in the crystal's calculated static permittivity. Bader charges are from critic2, with the smooth valence density summed in the whole density's basins, so they can differ from all-electron ones. The warm-ups start from neutral atoms' density, which in a charged cell draws a harmless warning from VASP's mixer (BRMIX).", "definitions": "A positive shift is to a higher binding energy. It's that between two peaks of one sample, with one Fermi level, in the limit of few defects. A defect that moves the Fermi level also moves all the peaks together, which isn't counted. A charged defect's own potential is counted, with no screening by free carriers or by a nearby defect of the other sign. The initial-state part is from the Kohn–Sham core level in the ground state, and the screening part is the rest, which is negative where the electrons screen the hole better than at the reference. The final state is the one that an SCF with a closed shell reached, and there are no satellites, widths or intensities. Few atoms lie beside a dilute defect, so a shift doesn't show that its peak could be seen. A small v is a vacancy.", "lab_check": "This method missed its lab check, whose mark was a mean miss of 25%. On 36 shifts of a host's atom with one or two known bonds changed, r²SCAN's mean miss was 0.63 eV, or 56% of the measured shifts' mean size (59% in HSE06 and 52% in PBEsol). Of the 34 that were measured at 0.3 eV or more, it gave 33 the right sign and 1 almost no shift, but it gave the smaller shift of Si–H in silicon the wrong sign. All are lines of O, C, Si, Ge or As, so no metal's line was checked, and none was measured at a lone defect in a bulk crystal. They are of the same bond at a surface, at an interface or in a film, where its strain, screening and charge differ. Our shift was too large in 13 of the 14 where our defect was charged (mostly O–H), and too small in 15 of the 22 where it was neutral. On 6 shifts between two forms of a guest, mostly in heavily doped or implanted samples, r²SCAN's mean miss was 2.55 eV (89%), with every sign right. Most of that miss is from two shifts in SiO₂ between forms of opposite charge, which it made about 2.5 times too large.", "known_error": "In our tests in r²SCAN, a cell about twice as large moved 35 shifts at 16 charged defects by a mean 0.02 eV (1.5% of their mean size) and at most 0.08, and 12 shifts at 6 neutral ones by a mean 0.04 eV (6%) and at most 0.15, at a deep defect in silicon. A cutoff of 600 eV with harder PAW files for the light elements moved 20 shifts by a mean 0.01 eV (0.7%). Like atoms' core levels in the perfect cells differ by up to 0.04 eV, and mostly by under 0.01, so a shift of under 0.1 eV means little. Searching 61 defects again, with three times the random moves, found a lower state at 7 of their 183 stable charges (4%).", "notes": ["H has no core level.", "In our tests on a few gas molecules, the frozen core of this PAW file for Al put two Al 2p shifts a mean 0.15 eV (12%) off all-electron ΔSCF's in PySCF."], "lines": [{"line": "Al 2p", "atom": "Al2", "which": "the defect's own Al", "neighbours_in_r²SCAN": "4 O at 1.70 to 1.80 Å", "Bader_charge_in_r²SCAN_e": 2.46, "against": "the line of Al_Si(-1) in the same crystal", "shift_eV": {"r²SCAN": 0.79, "HSE06": 0.82, "PBEsol": 0.75}, "agreement_between_methods": "The three methods agree on the sign. They span 0.07 eV, or 9% of their mean size.", "parts_in_r²SCAN_eV": {"initial_state": 0.74, "screening": 0.05}, "alignment_and_images_included_in_r²SCAN_eV": 0.27, "reference_sites_in_r²SCAN": [{"neighbours": "4 O at 1.73 Å", "Bader_charge_e": 2.46}]}, {"line": "O 1s", "atom": "O3", "which": "an O that is bonded to H, and is on or near a site of its own, 1.0 Å from the nearest part of the defect", "neighbours_in_r²SCAN": "1 H at 0.99 Å, 1 Al at 1.80 Å and 2 Zr at 2.23 to 2.42 Å", "Bader_charge_in_r²SCAN_e": -1.44, "against": "the line of O in the perfect crystal", "shift_eV": {"r²SCAN": 1.75, "HSE06": 1.77, "PBEsol": 1.61}, "agreement_between_methods": "The three methods agree on the sign. They span 0.16 eV, or 9% of their mean size.", "parts_in_r²SCAN_eV": {"initial_state": 1.25, "screening": 0.5}, "alignment_and_images_included_in_r²SCAN_eV": 0.01, "reference_sites_in_r²SCAN": [{"neighbours": "1 Si at 1.62 Å and 2 Zr at 2.13 to 2.28 Å", "Bader_charge_e": -1.48}]}, {"line": "O 1s", "atom": "O6", "which": "of the O at and around the defect, the one with the largest negative initial-state shift, which is on or near a site of its own, 1.7 Å from the nearest part of the defect", "neighbours_in_r²SCAN": "1 Al at 1.71 Å and 2 Zr at 2.04 to 2.21 Å", "Bader_charge_in_r²SCAN_e": -1.43, "against": "the line of O in the perfect crystal", "shift_eV": {"r²SCAN": -0.79, "HSE06": -0.81, "PBEsol": -0.75}, "agreement_between_methods": "The three methods agree on the sign. They span 0.06 eV, or 8% of their mean size.", "parts_in_r²SCAN_eV": {"initial_state": -0.65, "screening": -0.14}, "alignment_and_images_included_in_r²SCAN_eV": 0.01, "reference_sites_in_r²SCAN": [{"neighbours": "1 Si at 1.62 Å and 2 Zr at 2.13 to 2.28 Å", "Bader_charge_e": -1.48}]}], "structure_in_r²SCAN": {"shape": "One H lies between the sites, with 1 O at 0.99 Å. One Al lies on a 4-fold site of Si, with 4 O at 1.70 to 1.80 Å and 1 H at 2.21 Å. Those two atoms are 2.21 Å apart.", "largest_force_eV_per_Å": 0.03, "triplet_above_the_closed_shell_at_this_structure_and_k_point_eV": 5.35, "nearest_and_most_shifted_atoms": {"columns": "atom, x, y and z (Å from the defect's middle), Bader charge (e), and initial-state shift (eV; Al 2p, O 1s, Si 2p and Zr 3d) from its own site in the perfect crystal, or for one of the defect's own atoms from its reference", "rows": ["H1 0.644 -0.743 -0.507 +0.66 –", "Al2 -0.644 0.743 0.508 +2.46 +0.74", "O3 -0.334 -0.648 -0.589 -1.44 +1.25", "O4 -1.911 0.612 1.635 -1.43 -0.63", "O5 -0.662 1.882 -0.762 -1.43 -0.50", "O6 0.630 0.688 1.652 -1.43 -0.65", "O7 2.545 -0.604 0.001 -1.50 +0.20", "O8 1.470 0.649 -2.133 -1.49 +0.09", "O9 1.441 -2.707 -1.467 -1.49 +0.06", "O10 0.592 -2.734 0.875 -1.49 +0.03", "Zr11 -0.660 -2.802 -1.063 +2.73 +0.12", "Si12 2.683 0.644 -1.043 +3.18 +0.08", "Zr13 -0.621 0.682 -2.585 +2.74 +0.02", "O14 -0.644 -1.471 -2.941 -1.49 -0.04", "Zr15 -0.636 0.619 3.457 +2.75 -0.21", "Zr16 2.687 -2.715 0.467 +2.75 +0.06", "Zr17 -3.926 0.619 1.993 +2.74 -0.25", "O18 -0.629 -4.826 -0.621 -1.47 +0.23"]}, "references": {"Al_Si(-1)": "One Al lies on a 4-fold site of Si, with 4 O at 1.73 Å."}, "primitive_cell_Å": ["3.3114 3.3114 2.9940", "-3.3114 -3.3114 2.9940", "3.3114 -3.3114 -2.9940"], "supercell_matrix": [[-3, -2, -2], [2, 0, -1], [0, -1, 2]], "nearest_image_Å": 13.8}, "run_times": ["r²SCAN relaxation in VASP, with core levels and a triplet's single point, 2 runs (180 to 181 atoms): 1,541 to 1,774 s each on 16 vCPUs (AMD EPYC, Intel Xeon).", "r²SCAN relaxation of the perfect cell in VASP, with core levels (180 atoms): 726 s on 16 vCPUs (AMD EPYC).", "r²SCAN single point in VASP, and its Bader charges in critic2, 3 runs (180 to 181 atoms): 317 to 728 s each on 16 vCPUs (AMD EPYC, Intel Xeon).", "r²SCAN single points without a core hole and with each, in VASP, from a semilocal warm-up, 3 runs (180 to 181 atoms): 569 to 1,328 s each on 16 vCPUs (AMD EPYC, Intel Xeon).", "HSE06 single point without a core hole, in VASP, from a semilocal warm-up, 3 runs (180 to 181 atoms): 1,585 to 1,945 s each on 16 vCPUs (AMD EPYC).", "HSE06 single point with a core hole, in VASP, from a semilocal warm-up, 5 runs (180 to 181 atoms): 1,262 to 2,327 s each on 16 vCPUs (AMD EPYC).", "PBEsol single points without a core hole and with each, in VASP, from a semilocal warm-up, 3 runs (180 to 181 atoms): 354 to 490 s each on 16 vCPUs (AMD EPYC).", "PBEsol single point without a core hole, in VASP, from a semilocal warm-up (180 atoms): 254 s on 16 vCPUs (AMD EPYC)."]}